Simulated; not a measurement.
{"formula": "Pb5ZrTi4O15", "space_group": "Cmm2", "property": "band gap under pressure", "method": {"name": "r²SCAN, from cells of slightly less and more volume with the shape and atoms relaxed, at 0 K", "program": "dft", "known_error": "In our tests of r²SCAN on nine mostly stiff crystals without moments, the gap's dE/d ln V was on average 1.0 eV from the measured one and its dE/dP 7 meV per GPa, though a soft crystal's error per GPa can be many times that."}, "notes": ["The slopes leave out spin–orbit coupling, which can change them.", "The remaining notes are on the crystal's structure and ground state.", "The gap in r²SCAN is typically 20 to 30% too narrow, by our tests."], "structure": {"cell": {"a": 5.526, "b": 27.645, "c": 4.381}, "sites": [["Pb", "2a", 0, 0, 0], ["Pb", "4e", 0, 0.2004, -0.0056], ["Pb", "4e", 0, 0.3974, 0.9962], ["Zr", "2b", 0, 0.5, 0.4433], ["Ti", "4e", 0, 0.1025, 0.4478], ["Ti", "4e", 0, 0.2991, 0.4461], ["O", "2b", 0, 0.5, 0.8924], ["O", "4c", 0.25, 0.25, 0.3507], ["O", "4e", 0, 0.103, 0.8459], ["O", "4e", 0, 0.2997, 0.8443], ["O", "8f", 0.2403, 0.0529, 0.3517], ["O", "8f", 0.2484, 0.3485, 0.3477]], "relaxed_in": "r²SCAN", "starting_structure": "a calculated one from the Materials Project"}, "values": {"gap_slope_with_pressure_meV_per_GPa": -25.5, "gap_slope_with_log_volume_eV": 1.46, "least_direct_gap_slope_with_log_volume_eV": null, "hydrostatic_bulk_modulus_GPa": 57.2}, "ground_state": {"method": "r²SCAN", "program": "dft", "energy_above_hull_meV_per_atom": 10, "band_gap_eV": 2.3, "band_gap_with_spin_orbit_eV": 2.27, "magnetic_order": "none"}, "notes_on_the_results": {"notes": ["With 2% less and more volume (steps of 0.02 in ln V), and the shape and atoms relaxed, the pressure changes by +1.33 and −0.96 GPa, which is a bulk modulus of 57.2 GPa. Each 1% of volume changes a by −0.09%, b by −0.09% and c by 1.18%.", "The r²SCAN gap changes by −29 meV when squeezed and by +30 meV when stretched, so dE/d ln V is 1.46 eV and dE/dP is −25.5 meV per GPa.", "The least direct gap is given no slope, since the cell folds the bands of a smaller one."]}, "run_times": {"this_property": ["r²SCAN relaxation in a fixed cell, 8 runs (25 atoms, 120 k-points): from 28 s (3 steps) to 72 s (5 steps) on 16 vCPUs, summing to 7.3 min.", "r²SCAN single point with band energies, 3 runs (25 atoms): from 15 s (30 k-points, bands at 30 k-points) to 17 s (30 k-points, bands at 40 k-points) on 16 vCPUs (AMD EPYC), summing to 48 s.", "Together these used 2.2 vCPU-hours."]}}